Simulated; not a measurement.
{"formula": "MgGeP2", "space_group": "P-4m2", "property": "infrared spectrum", "method": {"name": "r²SCAN, from the harmonic vibrations at Γ and the Born charges", "program": "dft", "known_error": "In our tests of r²SCAN on 200 measured infrared and Raman lines of 41 crystals, half of the frequencies were within 1.6% and nine in ten within 7%, soft ones worst, but no intensity was compared with a measurement."}, "notes": ["By symmetry, the optical modes are A1, seen in Raman spectra alone; and 2B2 + 3E, seen in both Raman and infrared spectra.", "Only a few kinds of bond are examined in naming a mode's motion, so it may also stretch others.", "The lines are at their harmonic, transverse frequencies. Stability away from Γ wasn't calculated. Intensities are areas, averaged over directions and for a mole of the formula as it's written. A relative one has the largest as 100, and is null where symmetry forbids the line. Brackets give the direction of the field that is absorbed. Only the main shares of the kinetic energy are given."], "caution": "Some of these results are doubtful; see the notes after them.", "structure": {"cell": {"a": 3.85, "c": 5.927}, "sites": [["Mg", "1a", 0, 0, 0], ["Ge", "1c", 0.5, 0.5, 0.5], ["P", "2g", 0, 0.5, 0.2693]], "relaxed_in": "r²SCAN", "starting_structure": "a calculated one from the Materials Project"}, "values": {"infrared_active_lines": 5, "strongest_line_cm-1": 391, "its_intensity_km_per_mol": 532, "total_intensity_km_per_mol": 1537, "highest_polar_longitudinal_frequency_cm-1": 438, "lines": [{"frequency_cm-1": 108, "symmetry": "E (⊥ c)", "relative_intensity": 0, "raman_active": true, "kinetic_energy": "P 40%, Mg 34%, Ge 27%"}, {"frequency_cm-1": 322, "symmetry": "B2 (∥ c)", "relative_intensity": 9, "raman_active": true, "kinetic_energy": "Mg 61%, Ge 36%"}, {"frequency_cm-1": 325, "symmetry": "E (⊥ c)", "relative_intensity": 83, "raman_active": true, "kinetic_energy": "P 73%, Ge 26%", "motion": "stretches Ge–P"}, {"frequency_cm-1": 361, "symmetry": "A1", "relative_intensity": null, "raman_active": true, "kinetic_energy": "P 100%"}, {"frequency_cm-1": 362, "symmetry": "E (⊥ c)", "relative_intensity": 97, "raman_active": true, "kinetic_energy": "Mg 50%, P 48%", "motion": "stretches Mg–P"}, {"frequency_cm-1": 391, "symmetry": "B2 (∥ c)", "relative_intensity": 100, "raman_active": true, "kinetic_energy": "P 58%, Mg 24%, Ge 18%", "motion": "stretches Mg–P and Ge–P"}]}, "ground_state": {"method": "r²SCAN", "program": "dft", "energy_above_hull_meV_per_atom": 72, "magnetic_order": "none"}, "notes_on_the_results": {"notes": ["The second strongest line, at 362 cm⁻¹, is 97% as strong as the strongest, so a small error could make them change places.", "The Born charges, as means over directions and each element's atoms, are 1.84 for Mg, 2.35 for Ge and −2.09 for P. A line's dipole needn't follow from the mean Born charges, since their principal values run from 1.45 to 2.61 for Mg, from 1.55 to 2.75 for Ge and from −2.61 to −1.59 for P.", "The remaining notes are on the crystal's structure and ground state.", "Another structure of this formula, one from the Materials Project in space group I-42d, lies 68 meV per atom below the crystal.", "At its size, the gap in r²SCAN is typically 20 to 40% too narrow, by our tests, and can be under half the real one."]}, "run_times": {"this_property": ["r²SCAN DFPT Γ-point phonons, permittivity and Born charges with their ground state (4 atoms, 400 k-points, further k-points of its own for the field's response): 35 s on 16 vCPUs (AMD EPYC)."]}}